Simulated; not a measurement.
{"formula": "SrAu2GeSe2S2", "space_group": "C2", "property": "lattice thermal conductivity", "of": {"temperature_K": 300}, "method": {"name": "harmonic phonons by finite displacements in r²SCAN+rVV10", "program": "Our DFT code for the forces and phonopy 4.13 for the interpolation, with our own scripts for the force constants and sums", "known_error": "In our tests of r²SCAN, 11 of 136 crystals with a measured structure had an imaginary mode, and in 7 crystals whose lowest mode was at 20i to 73i cm⁻¹, VASP's lay within 9 cm⁻¹ of it."}, "notes": ["Wavevectors q are in the reciprocal axes of the conventional cell.", "The values leave out spin–orbit coupling."], "caution": "Some of these results are doubtful; see the notes after them.", "values": {"conductivity_W_per_m_K": null}, "structure": {"cell": {"a": 10.358, "b": 7.616, "c": 6.485, "beta": 128.1}, "sites": [["Sr", "2a", 0, 0, 0], ["Au", "2b", 0, 0.3077, 0.5], ["Au", "2b", 0, 0.694, 0.5], ["Ge", "2a", 0, 0.5133, 0], ["Se", "4c", 0.1757, 0.3285, 0.9761], ["S", "4c", 0.1581, 0.6838, 0.3571]], "relaxed_in": "r²SCAN+rVV10", "starting_structure": "a calculated one from the Open Quantum Materials Database"}, "ground_state": {"method": "r²SCAN+rVV10", "program": "our DFT code", "energy_above_hull_meV_per_atom": 55, "magnetic_order": "none"}, "notes_on_the_results": {"notes": ["No conductivity was calculated, since the Boltzmann equation needs every phonon to be real.", "There are imaginary modes at 3 of the 6 wavevectors that were calculated. The lowest calculated mode is 37i cm⁻¹ at q = (0, 0, 1/2). It has 69% of its kinetic energy on Sr and 18% on S. Sr moves furthest. So the crystal would distort at 0 K, unless zero-point motion prevents it. Heat can make such a structure stable, which harmonic phonons can't show.", "The remaining notes are on the crystal's structure and ground state.", "At its size, the gap in r²SCAN+rVV10 is typically 20 to 40% too narrow, by our tests, and can be under half the real one."]}, "run_times": {"this_property": ["Our DFT code, r²SCAN+rVV10 single point, 117 runs: from 14 s (8 atoms, 256 k-points) to 41 s (16 atoms, 128 k-points) on 16 vCPUs (AMD EPYC), summing to 52 min.", "Our DFT code, r²SCAN DFPT permittivity and Born charges with their ground state (8 atoms, 108 k-points, further k-points of its own for the field's response): 46 s on 16 vCPUs (AMD EPYC).", "phonopy, phonon spectrum and thermal properties from given force constants (8 atoms): 4 s on 4 vCPUs (AMD EPYC).", "phonopy, phonon density of states from given force constants (8 atoms): 3 s on 4 vCPUs (AMD EPYC).", "Together these used 14 vCPU-hours."]}}